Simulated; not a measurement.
{"formula": "GaAl7N8", "space_group": "Cm", "property": "spin–orbit splittings at the band edges", "method": {"name": "r²SCAN with spin–orbit coupling", "program": "dft", "known_error": "In our tests on 11 semiconductors with no atom heavier than tellurium, r²SCAN's split-off energies were typically 5% under the measured ones (in Carrier and Wei, arXiv:cond-mat/0403409), while its gaps are usually too narrow, and its spin splittings have had only one test against measurement (Sakano et al., arXiv:1205.3005)."}, "notes": ["The bands, and so the gap, were made self-consistent with spin–orbit coupling, with no atom moved.", "The remaining notes are on the crystal's structure and ground state.", "The gap in r²SCAN is typically 20 to 30% too narrow, by our tests."], "values": {"r²SCAN_gap_without_the_coupling_eV": 4.47, "r²SCAN_gap_with_the_coupling_eV": 4.47, "valence_top_at": "Γ", "conduction_bottom_at": "Γ", "valence_spin_splitting_meV": 0, "valence_spin_splitting_coefficient_α_eV_Å": "under 0.05", "conduction_spin_splitting_meV": 0, "conduction_spin_splitting_coefficient_α_eV_Å": "under 0.05"}, "structure": {"cell": {"a": 10.018, "b": 6.231, "c": 7.364, "beta": 132.88}, "sites": [["Ga", "2a", 0, 0, 0], ["Al", "2a", 0.0854, 0, 0.6667], ["Al", "2a", 0.5012, 0, 0.0005], ["Al", "2a", 0.5827, 0, 0.666], ["Al", "4b", 0.2511, 0.2502, 0.5007], ["Al", "4b", 0.3348, 0.2494, 0.1681], ["N", "2a", 0.3109, 0, 0.0007], ["N", "2a", 0.3929, 0, 0.6667], ["N", "2a", 0.8053, 0, 1], ["N", "2a", 0.8928, 0, 0.6602], ["N", "4b", 0.0613, 0.2506, 0.5007], ["N", "4b", 0.1471, 0.2547, 0.1709]], "relaxed_in": "r²SCAN", "starting_structure": "an ordered model of a disordered alloy, made by putting other elements into a structure from the Materials Project or the Crystallography Open Database and relaxing it with the learned potential PET-OMat"}, "ground_state": {"method": "r²SCAN", "program": "dft", "energy_above_hull_meV_per_atom": 3, "magnetic_order": "none"}, "notes_on_the_results": {"notes": ["Without the coupling, the valence edge at Γ has three levels within 162 meV. With it, the second pair of levels there lies 148 meV lower than the first, and the third 166 meV lower. The closest fit to one threefold level has a split-off energy of 19 meV. That doesn't count as a value, since unrelated levels can fit so small an energy by chance.", "Without the coupling, the conduction edge isn't a threefold level that lies clear of the other bands, so it gets no split-off energy.", "Spins at the valence edge: the band's two branches lie within 1 meV of each other. Near Γ they have no splitting that is linear in k, or one with a coefficient under 0.05 eV Å.", "Spins at the conduction edge: the band's two branches lie within 1 meV of each other. Near Γ they have no splitting that is linear in k, or one with a coefficient under 0.05 eV Å."]}, "run_times": {"this_property": ["r²SCAN+SOC single point with band energies (16 atoms, 63 k-points, with a search for the band edges over many further k-points): 27 s on 16 vCPUs (AMD EPYC)."]}}